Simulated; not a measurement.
{"formula": "Ti10CoSnSb4", "space_group": "I422", "property": "Bader charges", "method": {"name": "r²SCAN, with Bader's analysis of the density", "program": "our DFT code", "known_error": "In our tests on over 100 crystals, our DFT code's and VASP's mean charges of an element differed by 0.01 e in the median, and by about 0.3 e at most, in perchlorates, where our DFT code's match a calculation with all the electrons."}, "notes": ["Sites are numbered by element in the order of the structure's list, and are given only where an element's atoms differ by 0.05 e or more.", "A Bader charge is not an oxidation state: in a salt it's usually smaller, and in an alloy it also counts how the atoms share the space.", "Our own script averages the atoms' charges, and gives any maximum of the density on a bond between two like atoms of a non-metal or metalloid to those atoms.", "Electrons between the atoms, as in an electride, count as an atom's unless the density has a maximum there.", "The values leave out spin–orbit coupling.", "The remaining notes are on the crystal's structure and ground state.", "r²SCAN puts the magnetic metals Cr, Fe and Co too low in energy beside many of their compounds, so one that has been made can seem unstable, most of all where that element is among its competing phases.", "r²SCAN can give a metal moments that are too large, or that the real one lacks, and can choose the wrong order."], "structure": {"cell": {"a": 10.457, "c": 5.234}, "sites": [["Ti", "4c", 0, 0.5, 0], ["Ti", "16k", 0.0752, 0.2188, 0.2381], ["Co", "2a", 0, 0, 0], ["Sn", "2b", 0, 0, 0.5], ["Sb", "8j", 0.1634, 0.6634, 0.25]], "relaxed_in": "r²SCAN", "starting_structure": "a calculated one, made by putting other elements into a structure from the Materials Project or the Crystallography Open Database and relaxing it with the learned potential PET-OMat"}, "values": {"mean_charges_e": {"Ti": 0.98, "Co": -1.47, "Sn": -1.46, "Sb": -1.72}, "charges_of_unlike_sites_e": {"Ti1": 0.82, "Ti2": 1.02}, "mean_basin_volumes_Å3": {"Ti": 12.7, "Co": 19.3, "Sn": 25.2, "Sb": 28.6}}, "ground_state": {"method": "r²SCAN", "program": "our DFT code", "energy_above_hull_meV_per_atom": 12, "magnetic_order": "ferromagnetic"}, "run_times": {"this_property": ["Our DFT code, r²SCAN single point with Bader charges (16 atoms, 320 k-points, spin-polarised): 77 s on 16 vCPUs (AMD EPYC)."]}}